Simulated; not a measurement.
{"formula": "CsPuSnSe3", "space_group": "P2_1/m", "property": "orbital make-up of the electronic states", "method": {"name": "r²SCAN+rVV10, with Löwdin's projections of the states", "program": "our DFT code", "known_error": "In our tests on 61 crystals, our DFT code and VASP agreed within 0.05 eV on a centre and 1 point on a share nine times in ten, but another choice of orbitals often changes a share by 10 to 60% of itself, and typically moves a centre by 0.1 eV, or by 0.3 for an early metal's d and 0.7 for a metal's p."}, "notes": ["Our DFT code projects the states on free atoms' orbitals, made orthogonal by Löwdin's method, and our own script averages over energy, so counts and shares are approximate.", "A shell's centre is the mean energy of the middle 80% of its filled states, over all its element's atoms, and its marks are the means around their 10% and 90% points. Its count includes its share of the bonds, so a formally empty shell has one too.", "Energies are from the valence-band top, and states are counted down to −12 eV, or −17 for Cs 5p, Pu 6d, Sn 5s, Sn 5p and Se 4p. A shell may have gaps between its marks, so its centre is a mean and needn't be a level. Weight in a distant band can pull a mark far out, and the centre too.", "In reality the 5f states of Pu are much changed by spin–orbit coupling and by correlation, which are left out, so their figures are only a rough guide.", "The shares of the highest filled and the lowest empty state are means over any states that are degenerate with them. Those within 0.3 eV can differ, since a flatter band nearby can outweigh that state.", "The rest of the states lies in shells that aren't named, such as most elements' outer s, or in no orbital, as between the atoms. Most metals' empty p shells aren't projected on, so their neighbours' counts and shares take in part of that weight.", "The empty d shell of Cs isn't projected on, so the other atoms' shares take in part of that weight.", "The d shell of Pu is wide enough to take in part of the neighbours' states, so its weight in the filled states can be too high.", "These states are calculated without spin–orbit coupling, which would split Cs 5p, Se 4p and Sn 5p, and could mix or swap the make-up of the band edges.", "The remaining notes are on the crystal's structure and ground state.", "A partly filled 5f shell has several states in r²SCAN, and a calculation can end in one that is up to 0.1 eV per atom above the lowest, with another gap and another ranking of the magnetic orders.", "r²SCAN puts the filled 5f levels of plutonium too high and the empty ones too low, so the real gap may be much wider than r²SCAN's.", "The ground state's two gaps alone don't show whether spin–orbit coupling has inverted the bands.", "r²SCAN+rVV10 can choose the wrong magnetic order, or give one to a crystal that really has none."], "caution": "The crystal's structure or ground state is in some doubt; see the notes after the results.", "values": {"filled_shells": {"Cs 5p": {"electrons_per_atom": 6.0, "centre_eV": -9.27, "lower_mark_eV": -9.5, "upper_mark_eV": -9.0}, "Pu 6d": {"electrons_per_atom": 2.0, "centre_eV": null, "lower_mark_eV": null, "upper_mark_eV": -2.0}, "Pu 5f": {"electrons_per_atom": 5.3, "centre_eV": -0.82, "lower_mark_eV": -2.1, "upper_mark_eV": -0.3}, "Sn 5s": {"electrons_per_atom": 1.6, "centre_eV": -6.62, "lower_mark_eV": -10.5, "upper_mark_eV": -1.3}, "Sn 5p": {"electrons_per_atom": 2.0, "centre_eV": null, "lower_mark_eV": null, "upper_mark_eV": -1.7}, "Se 4p": {"electrons_per_atom": 4.6, "centre_eV": -2.73, "lower_mark_eV": -4.3, "upper_mark_eV": -1.6}}, "shares_within_0.3_eV_of_the_valence_band_top_percent": {"Pu 5f": 87, "Se 4p": 10, "Pu 6d": 1, "the rest": 1}, "shares_within_0.3_eV_of_the_conduction_band_bottom_percent": {"Pu 5f": 88, "Se 4p": 5, "Sn 5p": 3, "Pu 6d": 2, "Sn 5s": 1, "the rest": 2}, "shares_of_the_highest_filled_state_percent": {"Pu 5f": 51, "Se 4p": 45, "Pu 6d": 3, "the rest": 2}, "shares_of_the_lowest_empty_state_percent": {"Pu 5f": 50, "Sn 5p": 25, "Sn 5s": 7, "Se 4p": 6, "Pu 6d": 2, "the rest": 10}, "other_spins_edge_below_the_valence_band_top_eV": 0.62, "other_spins_edge_above_the_conduction_band_bottom_eV": 0.11, "top_and_bottom_have_opposite_spins": false}, "structure": {"cell": {"a": 9.158, "b": 4.259, "c": 11.56, "beta": 109.69}, "sites": [["Cs", "2e", 0.2281, 0.25, 0.2674], ["Pu", "2e", 0.6381, 0.25, 0.1535], ["Sn", "2e", 0.1377, 0.25, 0.5603], ["Se", "2e", 0.1228, 0.25, 0.7839], ["Se", "2e", 0.5906, 0.25, 0.8944], ["Se", "2e", 0.6594, 0.25, 0.4151]], "relaxed_in": "r²SCAN+rVV10", "starting_structure": "a calculated one from the Alexandria database"}, "ground_state": {"method": "r²SCAN+rVV10", "program": "our DFT code", "energy_above_hull_meV_per_atom": 19, "magnetic_order": "ferromagnetic", "kind_of_order_is_decided_in_this_method": false}, "notes_on_the_results": {"notes": ["Part of Pu 6d lies far down, among the s bands, which pull its lower mark down to −12.9 eV, and can pull its centre too, which comes out at −4.67 eV, so neither is given as a value.", "Part of Sn 5p lies far down, among the s bands, which pull its lower mark down to −11.5 eV, and can pull its centre too, which comes out at −4.19 eV, so neither is given as a value.", "The highest energy at which Cs 5p holds most of the states is −8.96 eV, and the next band begins 0.80 eV above that.", "The remaining notes are on the crystal's structure and ground state.", "The ground state's moments on plutonium are the spins alone, without the orbital moments that spin–orbit coupling brings. The real moments on plutonium, and their order, may be quite different, or they may vanish.", "The magnetic order is undecided, since the lowest states are too close to rank with confidence."]}, "run_times": {"this_property": ["Our DFT code, r²SCAN+rVV10 single point with density of states (12 atoms, 84 k-points, 455-point k-mesh for the density of states, spin-polarised): 4.5 min on 16 vCPUs (Intel Xeon)."]}}